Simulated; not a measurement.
{"formula": "C8H8N2Se", "space_group": "P2_1/c", "property": "refractive index and optical absorption", "method": {"name": "r²SCAN+rVV10 by independent particles, moved to HSE06's gap, without excitons, local fields, phonons or spin–orbit coupling", "program": "dft", "known_error": "In our tests on three crystals of molecules or rare-gas atoms the refractive index was 6 to 9% too high, partly because their relaxed cells are denser than the measured ones."}, "notes": ["Local fields, which are strong in a molecule or a molecular ion, would lower the index most along its bonds, and can halve the birefringence.", "The onsets rest on HSE06's gap, which is too narrow in such crystals, and leave out excitons, which lower a real edge and so take back much of that error, or reverse it. In our two tests, that gap lay 0.3 and 0.4 eV above the measured edge of absorption.", "Coordinates of k are in the reciprocal axes of the conventional cell.", "The remaining notes are on the crystal's structure and ground state.", "In a crystal of molecules, the gap in r²SCAN+rVV10 was typically 35 to 45% narrower than by G₀W₀ in our tests."], "caution": "Some of these results are doubtful; see the notes after them.", "values": {"refractive_index_at_long_wavelengths": 1.92, "electronic_permittivity": 3.67, "refractive_index_at_589_nm": 2.0, "refractive_index_at_589_nm_by_polarisation": {"at 10° from c": 1.7, "along b": 1.93, "nearly perpendicular to the bc plane": 2.32}, "birefringence_at_long_wavelengths": 0.506, "birefringence_at_589_nm": 0.617, "abbe_number": 14, "onset_of_direct_absorption_at_1_per_μm_eV": 3.91, "onset_above_band_gap_eV": 0.03, "onset_of_direct_absorption_at_10_per_μm_eV": 3.97, "direct_absorption_at_589_nm_per_μm": 0, "efficiency_of_an_ideal_solar_cell_0.5_μm_thick_by_direct_absorption_percent": 0.1}, "structure": {"cell": {"a": 9.849, "b": 5.831, "c": 15.737, "beta": 122.02}, "sites": [["C", "4e", 0.0052, 0.0965, 0.4068], ["C", "4e", 0.0553, 0.1798, 0.2032], ["C", "4e", 0.0938, 0.7263, 0.3819], ["C", "4e", 0.1234, 0.5693, 0.9356], ["C", "4e", 0.1443, 0.5479, 0.1766], ["C", "4e", 0.1731, 0.1551, 0.7315], ["C", "4e", 0.403, 0.5425, 0.3012], ["C", "4e", 0.4152, 0.1704, 0.3817], ["H", "4e", 0.0275, 0.2533, 0.4493], ["H", "4e", 0.0778, 0.0214, 0.2446], ["H", "4e", 0.1888, 0.6002, 0.4083], ["H", "4e", 0.2403, 0.5401, 1.0023], ["H", "4e", 0.313, 0.692, 0.6952], ["H", "4e", 0.3268, 0.0635, 0.3843], ["H", "4e", 0.4848, 0.0659, 0.3605], ["H", "4e", 0.4945, 0.2536, 0.9553], ["N", "4e", 0.2879, 0.6652, 0.2226], ["N", "4e", 0.332, 0.1487, 0.8094], ["Se", "4e", 0.3839, 0.1167, 0.1193]], "relaxed_in": "r²SCAN+rVV10", "starting_structure": "a measured one from the Crystallography Open Database"}, "ground_state": {"method": "r²SCAN+rVV10", "program": "dft", "energy_above_hull_meV_per_atom": 157, "magnetic_order": "none"}, "notes_on_the_results": {"notes": ["Every transition is moved up by 0.68 eV, which makes the least direct gap 3.91 eV, as in HSE06. The band gap in HSE06 is 3.88 eV, and without phonons nothing is absorbed between the two.", "The transition across r²SCAN+rVV10's least direct gap, at the zone-boundary point k = (0.5, 0, 0), is forbidden or nearly so: its Kane energy 2|p|²/m is under 0.01 eV. The first transition at that point whose mean Kane energy is 1 eV or more lies 0.09 eV higher. But absorption is strong just above that gap, so the transition across the least direct gap doesn't describe the edge.", "Some polarisation reaches 1 per μm at 3.91 eV, and at 4.04 eV all of them do, a spread of 0.13 eV. The first polarisation lies nearly perpendicular to the bc plane and the last at 6° from c, 88° apart.", "Up to 11 eV, the mean ε₂, smoothed by 0.1 eV, has 5 peaks, of which the lowest in energy and the most prominent are 9.1 at 4.2 eV, 4.2 at 6.1 eV, 3.0 at 8.4 eV and 3.3 at 10.3 eV.", "Spin–orbit coupling, which is left out, narrows the band gap by 0.06 eV, and may move the onsets by as much."]}, "run_times": {"this_property": ["HSE06 single point with band energies (76 atoms, 8 k-points, bands at 6 k-points): 64 s on 32 vCPUs (Intel Xeon).", "r²SCAN+rVV10 single point with independent-particle optics (76 atoms, 24 k-points, 12-point k-mesh for the optics, 316 bands, k·p interpolation between the k-points): 90 s on 16 vCPUs (Intel Xeon).", "r²SCAN+rVV10 single point with independent-particle optics (76 atoms, 24 k-points, 1 k-point for the optics, 107 empty bands): 39 s on 16 vCPUs (Intel Xeon).", "Together these used 69 vCPU-minutes."]}}